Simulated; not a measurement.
{"material": "Au₃In on AlN(0001)", "family": "contacts to nitride semiconductors", "design": {"semiconductor": "AlN", "face": "(0001)", "contact": "Au3In"}, "name": "Au₃In on AlN(0001)", "semiconductor": "AlN", "semiconductor_face": "(0001)", "contact": "Au3In", "contact_structure": "relaxed from COD 1510500", "contact_space_group": "Pmmn", "spin": "none, so any magnetic order is left out", "terminating_element": null, "segregated_element": null, "method": "Periodic cells of alternating semiconductor and contact, each with two interfaces and its own orientation of the contact, which takes the strain. The learned potential PET-MAD chose each cell's endings and arrangement. Our DFT code then relaxed all but the semiconductor's middle in r²SCAN (PAW, 480 eV). A barrier joins r²SCAN's Fermi level to the bulk's HSE06 band edges through the electrostatic potential in that middle, with spin–orbit coupling in the valence edge. It is the named face's, and the interface energy is the mean of that face's and the opposite one's. The interface energy is against the bulk semiconductor and the strained contact, whose strain energy is the learned potential's, at the chemical potentials given, which are in the middle of any range that is left free, and against the pure element for any added atoms. That with no reservoir has each cell at the potentials that favour it least, of those that the two crystals allow. A relaxation has settled once its forces are under 0.12 eV/Å and the next step promises under 0.03 eV, or once they are under 0.35 eV/Å and two steps have gained under 0.03 eV.", "check_against_measurements": {"summary": "This method failed its comparison with measurements on such contacts. Against published electron barriers of 13 contacts on GaN and AlN, it was 1.16 eV off (root mean square), though studies of n-type and p-type layers differ by more than that among themselves. Within one study, the difference between two contacts was 1.00 eV off, which is worse than the 0.42 eV of predicting none. AlGaN₂, BN, most compounds and interface energies are unchecked. That comparison came before the search was made to favour stoichiometric faces, and a rerun of most of its cases was still worse than predicting none. The calculated gaps of GaN and AlN are 3.15 and 5.61 eV, against a measured 3.43 (Liu et al., MRS Proceedings) and 6.02 (Physical Review B 82, 075208, 2010). So these values are this method's, and aren't known to be a real contact's.", "properties": {}}, "notes": ["on this polar face the barrier is rough, as the potential's slope in the semiconductor's middle is followed in a straight line to the face", "every interface is clean and at 0 K; the search lets the outer 3 to 4 Å of each crystal mix, which for a reactive metal can take up most or all of the contact, as that may be only 11 Å thick", "the search is short and can miss the lowest arrangement, and the barriers have no image lowering or band bending", "the k-mesh is shifted to leave out the zone's centre, so states at a band's very edge aren't sampled; a negative barrier means that the Fermi level lies in the band, and its size is rough", "VASP supplied the band edges' small steps from the k-mesh to the true extrema, and the spin–orbit shift", "in choosing the cells, any more or less N than a stoichiometric face has was priced at whichever end of the semiconductor's range of chemical potentials favours it least", "the search could add or remove outer atoms, so the element that meets the contact needn't be the one that usually ends this face"], "caution": "Some of these results are doubtful; see the notes after them.", "electron_barrier_eV": 2.34, "hole_barrier_eV": 3.27, "hse06_band_gap_eV": 5.61, "interface_energy_J_per_m2": 1.7, "interface_energy_with_no_reservoir_J_per_m2": 1.72, "values_are": "means over the cells", "cells_without_a_result": 0, "barrier_standard_error_eV": 0.2, "barrier_standard_error_is": "from these cells' scatter", "chemical_potentials_against_the_elements_eV": {"Al": -1.63, "N": -1.63, "Au": -0.1, "In": -0.29}, "cells": [{"contact_face": "(010)", "contact_strains_percent": [4.3, -1.5], "area_angstrom2": 50.1, "formula": "Al54Au37In12N54", "electron_barrier_eV": 1.94, "hole_barrier_eV": 3.67, "interface_energy_J_per_m2": 1.65, "rough_electron_barrier_at_the_opposite_face_eV": 3.64, "k_mesh": [6, 4, 1], "largest_force_eV_per_angstrom": 0.088, "relaxation_settled": true, "thickest_mixed_layer_angstrom": 0.0, "contact_atoms": 49, "contact_atoms_over_3.6_angstrom_from_the_semiconductors": 37, "structure_from_the_learned_potential": {"lattice_angstrom": [[0.0, 5.38, 0.0], [-9.318, 0.0, 0.0], [-1.567, -2.3, 41.58]], "species": ["Au", "Au", "In", "Au", "Au", "In", "Au", "Au", "Au", "Au", "In", "In", "Au", "N", "N", "N", "N", "N", "N", "Al", "Al", "Al", "Al", "Al", "Al", "N", "N", "N", "N", "N", "N", "Al", "Al", "Al", "Al", "Al", "Al", "N", "N", "N", "N", "N", "N", "Al", "Al", "Al", "Al", "Al", "Al", "N", "N", "N", "N", "N", "N", "Al", "Al", "Al", "Al", "Al", "Al", "N", "N", "N", "N", "N", "N", "Al", "Al", "Al", "Al", "Al", "Al", "N", "N", "N", "N", "N", "N", "Al", "Al", "Al", "Al", "Al", "Al", "N", "N", "N", "N", "N", "N", "Al", "Al", "Al", "Al", "Al", "Al", "N", "N", "N", "N", "N", "N", "Al", "Al", "Al", "Al", "Al", "Al", "N", "N", "N", "N", "N", "N", "Al", "Al", "Al", "Al", "Al", "Al", "Au", "Au", "Au", "Au", "Au", "Au", "In", "In", "Au", "Au", "Au", "Au", "In", "In", "Au", "Au", "Au", "Au", "Au", "Au", "In", "In", "Au", "Au", "Au", "Au", "Au", "Au", "In", "In", "Au", "Au", "Au", "Au", "Au", "Au"], "cartesian_positions_angstrom": [[-2.254, 4.072, -15.778], [-7.073, 4.075, -15.763], [-0.014, 0.62, -15.223], [-6.171, 1.576, -14.682], [-3.112, 1.566, -14.677], [-4.658, 4.486, -14.541], [-9.325, 3.281, -14.261], [-9.32, 0.105, -12.472], [-4.672, 2.657, -12.441], [-6.21, 0.064, -12.372], [-7.529, 2.677, -12.364], [-1.814, 2.716, -12.358], [-3.111, 0.079, -12.365], [-9.318, 0.007, -10.244], [-7.76, 2.688, -10.228], [-1.562, 2.69, -10.226], [-6.221, 5.366, -10.19], [-4.659, 2.676, -10.194], [-3.097, 5.366, -10.186], [-0.001, 1.785, -9.679], [-7.777, 4.489, -9.671], [-4.66, 4.469, -9.678], [-1.541, 4.49, -9.667], [-6.203, 1.781, -9.646], [-3.116, 1.782, -9.644], [-0.001, 1.794, -7.776], [-7.771, 4.48, -7.766], [-1.547, 4.48, -7.764], [-4.659, 4.481, -7.762], [-6.216, 1.791, -7.752], [-3.103, 1.792, -7.75], [-6.213, 5.373, -7.176], [-7.768, 2.69, -7.173], [-3.106, 5.374, -7.174], [-9.318, 0.001, -7.174], [-1.55, 2.69, -7.172], [-4.66, 2.69, -7.171], [-6.213, 5.377, -5.272], [-7.767, 2.688, -5.273], [-3.106, 5.376, -5.272], [-4.659, 2.687, -5.27], [0.0, 0.0, -5.273], [-1.551, 2.689, -5.272], [-7.765, 4.482, -4.683], [-0.001, 1.792, -4.681], [-4.66, 4.481, -4.684], [-6.213, 1.792, -4.684], [-1.553, 4.482, -4.683], [-3.106, 1.791, -4.684], [-7.765, 4.483, -2.781], [0.0, 1.793, -2.781], [-4.659, 4.483, -2.781], [-6.212, 1.793, -2.781], [-1.553, 4.483, -2.781], [-3.106, 1.793, -2.781], [-6.212, 5.38, -2.193], [-7.765, 2.69, -2.193], [-3.106, 5.38, -2.193], [-4.659, 2.69, -2.193], [0.0, 0.0, -2.193], [-1.553, 2.69, -2.193], [-6.212, 5.38, -0.294], [-7.765, 2.69, -0.294], [-3.106, 5.38, -0.294], [-4.659, 2.69, -0.294], [0.0, 0.0, -0.294], [-1.553, 2.69, -0.294], [-7.765, 4.483, 0.294], [0.0, 1.793, 0.294], [-4.659, 4.483, 0.294], [-6.212, 1.793, 0.294], [-1.553, 4.483, 0.294], [-3.106, 1.793, 0.294], [-7.765, 4.483, 2.193], [0.0, 1.793, 2.193], [-4.659, 4.483, 2.193], [-6.212, 1.793, 2.193], [-1.553, 4.483, 2.193], [-3.106, 1.793, 2.193], [-6.212, 5.38, 2.781], [-7.765, 2.69, 2.781], [-3.106, 5.38, 2.781], [-4.659, 2.69, 2.781], [0.0, 0.0, 2.781], [-1.553, 2.69, 2.781], [-6.212, 5.379, 4.691], [-7.765, 2.688, 4.692], [-3.105, 5.381, 4.695], [-4.658, 2.688, 4.692], [-0.001, 0.002, 4.695], [-1.553, 2.69, 4.689], [-7.766, 4.481, 5.256], [-0.003, 1.798, 5.262], [-4.658, 4.482, 5.255], [-6.212, 1.792, 5.258], [-1.553, 4.481, 5.26], [-3.104, 1.797, 5.262], [-7.765, 4.478, 7.172], [-4.657, 4.478, 7.172], [-1.552, 4.48, 7.181], [-6.211, 1.789, 7.182], [-3.1, 1.804, 7.188], [-0.005, 1.805, 7.188], [-3.106, 0.004, 7.717], [-6.211, 5.369, 7.72], [-9.316, 0.005, 7.718], [-7.762, 2.689, 7.737], [-4.661, 2.689, 7.736], [-1.553, 2.699, 7.762], [-3.112, 0.013, 9.631], [-9.311, 0.014, 9.632], [-6.212, 5.343, 9.645], [-7.752, 2.683, 9.683], [-4.672, 2.683, 9.683], [-1.553, 2.716, 9.748], [-4.645, 4.484, 10.234], [-7.779, 4.484, 10.235], [-6.212, 1.75, 10.232], [-1.553, 4.539, 10.252], [-3.117, 1.789, 10.256], [-9.308, 1.79, 10.256], [-1.562, 0.089, 12.626], [-6.222, 0.895, 12.668], [-8.318, 4.47, 12.734], [-4.124, 4.469, 12.737], [-3.662, 1.835, 12.773], [-8.784, 1.836, 12.778], [-6.226, 3.252, 14.104], [-1.569, 3.096, 14.132], [-1.575, 0.565, 15.527], [-6.236, 0.558, 15.557], [-8.583, 4.233, 15.581], [-3.877, 4.233, 15.582], [-8.571, 1.473, 16.932], [-3.898, 1.473, 16.931], [-6.232, 3.193, 17.002], [-1.572, 3.216, 17.044], [-6.229, 0.483, 18.527], [-1.57, 0.493, 18.55], [-8.555, 4.148, 18.519], [-3.906, 4.147, 18.518], [-6.233, 3.167, 19.974], [-1.572, 3.173, 19.977], [-8.555, 1.429, 19.978], [-3.905, 1.43, 19.977], [-8.556, 4.123, 21.444], [-3.907, 4.123, 21.439], [-6.233, 0.491, 21.52], [-1.571, 0.478, 21.531], [-8.5, 1.46, 22.968], [-3.968, 1.462, 22.959], [-6.235, 3.266, 23.031], [-1.571, 3.138, 22.928], [-6.231, 0.519, 24.6], [-1.571, 0.573, 24.452], [-8.62, 4.184, 24.332], [-3.846, 4.188, 24.317]]}, "structure_relaxed_in_r2scan": {"lattice_angstrom": [[0.0, 5.38, 0.0], [-9.318, 0.0, 0.0], [-1.569, -2.343, 41.421]], "species": ["Au", "Au", "In", "Au", "Au", "In", "Au", "Au", "Au", "Au", "In", "In", "Au", "N", "N", "N", "N", "N", "N", "Al", "Al", "Al", "Al", "Al", "Al", "N", "N", "N", "N", "N", "N", "Al", "Al", "Al", "Al", "Al", "Al", "N", "N", "N", "N", "N", "N", "Al", "Al", "Al", "Al", "Al", "Al", "N", "N", "N", "N", "N", "N", "Al", "Al", "Al", "Al", "Al", "Al", "N", "N", "N", "N", "N", "N", "Al", "Al", "Al", "Al", "Al", "Al", "N", "N", "N", "N", "N", "N", "Al", "Al", "Al", "Al", "Al", "Al", "N", "N", "N", "N", "N", "N", "Al", "Al", "Al", "Al", "Al", "Al", "N", "N", "N", "N", "N", "N", "Al", "Al", "Al", "Al", "Al", "Al", "N", "N", "N", "N", "N", "N", "Al", "Al", "Al", "Al", "Al", "Al", "Au", "Au", "Au", "Au", "Au", "Au", "In", "In", "Au", "Au", "Au", "Au", "In", "In", "Au", "Au", "Au", "Au", "Au", "Au", "In", "In", "Au", "Au", "Au", "Au", "Au", "Au", "In", "In", "Au", "Au", "Au", "Au", "Au", "Au"], "cartesian_positions_angstrom": [[-2.262, 4.05, -15.765], [-7.06, 4.05, -15.768], [-0.003, 0.657, -15.232], [-6.183, 1.598, -14.614], [-3.129, 1.593, -14.614], [-4.662, 4.521, -14.546], [-9.319, 3.378, -14.248], [-9.318, 0.15, -12.448], [-4.66, 2.693, -12.41], [-6.212, 0.064, -12.346], [-7.556, 2.653, -12.359], [-1.763, 2.654, -12.358], [-3.106, 0.063, -12.346], [-9.318, 0.012, -10.223], [-7.758, 2.693, -10.215], [-1.56, 2.692, -10.215], [-6.219, 5.37, -10.176], [-4.659, 2.681, -10.18], [-3.099, 5.371, -10.176], [0.0, 1.79, -9.671], [-7.776, 4.492, -9.669], [-4.659, 4.472, -9.674], [-1.542, 4.492, -9.669], [-6.203, 1.787, -9.644], [-3.115, 1.787, -9.644], [-0.0, 1.796, -7.761], [-7.77, 4.482, -7.756], [-1.548, 4.482, -7.756], [-4.659, 4.483, -7.752], [-6.215, 1.793, -7.743], [-3.103, 1.793, -7.742], [-6.213, 5.376, -7.174], [-7.768, 2.692, -7.171], [-3.105, 5.376, -7.173], [-9.318, 0.002, -7.173], [-1.55, 2.692, -7.17], [-4.659, 2.691, -7.17], [-6.213, 5.379, -5.267], [-7.767, 2.69, -5.266], [-3.105, 5.378, -5.267], [-4.659, 2.689, -5.265], [0.0, 0.002, -5.268], [-1.551, 2.691, -5.266], [-7.765, 4.484, -4.685], [-0.0, 1.794, -4.684], [-4.659, 4.483, -4.686], [-6.212, 1.793, -4.687], [-1.552, 4.484, -4.685], [-3.105, 1.793, -4.687], [-7.765, 4.483, -2.781], [0.0, 1.793, -2.781], [-4.659, 4.483, -2.781], [-6.212, 1.793, -2.781], [-1.553, 4.483, -2.781], [-3.106, 1.793, -2.781], [-6.212, 5.38, -2.193], [-7.765, 2.69, -2.193], [-3.106, 5.38, -2.193], [-4.659, 2.69, -2.193], [0.0, 0.0, -2.193], [-1.553, 2.69, -2.193], [-6.212, 5.38, -0.294], [-7.765, 2.69, -0.294], [-3.106, 5.38, -0.294], [-4.659, 2.69, -0.294], [0.0, 0.0, -0.294], [-1.553, 2.69, -0.294], [-7.765, 4.483, 0.294], [0.0, 1.793, 0.294], [-4.659, 4.483, 0.294], [-6.212, 1.793, 0.294], [-1.553, 4.483, 0.294], [-3.106, 1.793, 0.294], [-7.765, 4.483, 2.193], [0.0, 1.793, 2.193], [-4.659, 4.483, 2.193], [-6.212, 1.793, 2.193], [-1.553, 4.483, 2.193], [-3.106, 1.793, 2.193], [-6.212, 5.38, 2.781], [-7.765, 2.69, 2.781], [-3.106, 5.38, 2.781], [-4.659, 2.69, 2.781], [0.0, 0.0, 2.781], [-1.553, 2.69, 2.781], [-6.212, 5.376, 4.69], [-7.765, 2.685, 4.69], [-3.105, 5.379, 4.694], [-4.659, 2.685, 4.69], [-0.001, 0.0, 4.694], [-1.554, 2.688, 4.686], [-7.766, 4.477, 5.263], [-0.004, 1.796, 5.271], [-4.659, 4.478, 5.263], [-6.212, 1.79, 5.268], [-1.553, 4.477, 5.269], [-3.103, 1.795, 5.271], [-7.766, 4.471, 7.169], [-4.659, 4.471, 7.169], [-1.554, 4.474, 7.179], [-6.212, 1.783, 7.183], [-3.1, 1.799, 7.186], [-0.007, 1.799, 7.186], [-3.108, -0.001, 7.736], [-6.213, 5.361, 7.741], [-9.317, -0.001, 7.737], [-7.765, 2.683, 7.762], [-4.66, 2.683, 7.762], [-1.554, 2.693, 7.791], [-3.115, 0.007, 9.627], [-9.311, 0.007, 9.627], [-6.213, 5.337, 9.647], [-7.758, 2.675, 9.688], [-4.668, 2.674, 9.687], [-1.554, 2.707, 9.749], [-4.645, 4.478, 10.256], [-7.78, 4.478, 10.258], [-6.213, 1.747, 10.243], [-1.554, 4.535, 10.269], [-3.111, 1.774, 10.294], [-9.314, 1.774, 10.294], [-1.562, 0.193, 12.573], [-6.222, 0.954, 12.665], [-8.332, 4.56, 12.726], [-4.11, 4.56, 12.727], [-3.673, 1.925, 12.786], [-8.771, 1.925, 12.79], [-6.223, 3.351, 14.005], [-1.566, 3.212, 14.059], [-1.571, 0.664, 15.498], [-6.23, 0.602, 15.561], [-8.595, 4.321, 15.557], [-3.863, 4.322, 15.559], [-8.569, 1.496, 16.928], [-3.892, 1.497, 16.928], [-6.231, 3.214, 16.845], [-1.571, 3.238, 16.964], [-6.231, 0.407, 18.45], [-1.572, 0.422, 18.493], [-8.544, 4.05, 18.481], [-3.917, 4.05, 18.482], [-6.231, 3.131, 19.911], [-1.572, 3.132, 19.923], [-8.552, 1.374, 19.877], [-3.911, 1.374, 19.876], [-8.548, 4.132, 21.379], [-3.913, 4.132, 21.378], [-6.231, 0.517, 21.445], [-1.572, 0.509, 21.488], [-8.499, 1.464, 22.83], [-3.963, 1.464, 22.83], [-6.232, 3.27, 22.93], [-1.571, 3.144, 22.836], [-6.229, 0.475, 24.492], [-1.572, 0.543, 24.36], [-8.616, 4.155, 24.251], [-3.846, 4.154, 24.248]]}}, {"contact_face": "(100)", "contact_strains_percent": [4.3, 3.0], "area_angstrom2": 33.4, "formula": "Al36Au18In6N36", "electron_barrier_eV": 2.58, "hole_barrier_eV": 3.03, "interface_energy_J_per_m2": 1.72, "rough_electron_barrier_at_the_opposite_face_eV": 3.7, "k_mesh": [6, 4, 1], "largest_force_eV_per_angstrom": 0.085, "relaxation_settled": true, "thickest_mixed_layer_angstrom": 0.0, "contact_atoms": 24, "contact_atoms_over_3.6_angstrom_from_the_semiconductors": 16, "structure_from_the_learned_potential": {"lattice_angstrom": [[0.0, 5.38, 0.0], [-6.212, 0.0, 0.0], [3.107, 0.004, 36.468]], "species": ["Au", "Au", "Au", "In", "In", "Au", "Au", "Au", "N", "N", "N", "N", "Al", "Al", "Al", "Al", "N", "N", "N", "N", "Al", "Al", "Al", "Al", "N", "N", "N", "N", "Al", "Al", "Al", "Al", "N", "N", "N", "N", "Al", "Al", "Al", "Al", "N", "N", "N", "N", "Al", "Al", "Al", "Al", "N", "N", "N", "N", "Al", "Al", "Al", "Al", "N", "N", "N", "N", "Al", "Al", "Al", "Al", "N", "N", "N", "N", "Al", "Al", "Al", "Al", "N", "N", "N", "N", "Al", "Al", "Al", "Al", "Au", "Au", "Au", "In", "Au", "Au", "Au", "In", "In", "Au", "Au", "Au", "In", "Au", "Au", "Au"], "cartesian_positions_angstrom": [[-1.558, 0.828, -14.613], [-6.166, 3.604, -14.606], [-3.144, 3.6, -14.602], [-4.664, 0.894, -14.572], [-1.554, 2.674, -12.4], [-3.089, 5.372, -12.366], [-4.666, 2.71, -12.366], [-0.03, 5.37, -12.366], [-1.554, 2.686, -10.245], [-0.004, -0.004, -10.183], [-4.659, 2.684, -10.184], [-3.103, -0.004, -10.183], [-4.659, 4.481, -9.671], [-3.111, 1.786, -9.662], [-6.208, 1.786, -9.662], [-1.553, 4.481, -9.658], [-0.004, 1.793, -7.76], [-4.658, 4.483, -7.758], [-1.553, 4.474, -7.757], [-3.102, 1.795, -7.76], [-4.659, 2.691, -7.176], [-3.106, -0.002, -7.175], [-6.212, -0.003, -7.175], [-1.552, 2.687, -7.164], [-3.106, 5.378, -5.272], [-4.659, 2.688, -5.272], [-0.0, -0.0, -5.272], [-1.553, 2.689, -5.266], [-4.659, 4.482, -4.684], [0.001, 1.792, -4.683], [-1.553, 4.483, -4.683], [-3.107, 1.791, -4.682], [-4.659, 4.483, -2.781], [0.0, 1.793, -2.781], [-1.553, 4.483, -2.781], [-3.106, 1.793, -2.781], [-3.106, 5.38, -2.193], [-4.659, 2.69, -2.193], [0.0, 0.0, -2.193], [-1.553, 2.69, -2.193], [-3.106, 5.38, -0.294], [-4.659, 2.69, -0.294], [0.0, 0.0, -0.294], [-1.553, 2.69, -0.294], [-4.659, 4.483, 0.294], [0.0, 1.793, 0.294], [-1.553, 4.483, 0.294], [-3.106, 1.793, 0.294], [-4.659, 4.483, 2.193], [0.0, 1.793, 2.193], [-1.553, 4.483, 2.193], [-3.106, 1.793, 2.193], [-3.106, 5.38, 2.781], [-4.659, 2.69, 2.781], [0.0, 0.0, 2.781], [-1.553, 2.69, 2.781], [-3.104, 5.379, 4.687], [-4.659, 2.69, 4.69], [-0.002, -0.001, 4.687], [-1.553, 2.692, 4.688], [-4.659, 4.487, 5.264], [-0.002, 1.792, 5.264], [-1.553, 4.484, 5.27], [-3.105, 1.792, 5.264], [-4.658, 4.492, 7.174], [-0.0, 1.792, 7.174], [-3.105, 1.792, 7.174], [-1.552, 4.481, 7.187], [-4.659, 2.698, 7.726], [-1.553, 2.683, 7.744], [-3.106, 0.002, 7.755], [0.001, 0.002, 7.755], [-4.66, 2.71, 9.632], [-1.554, 2.665, 9.669], [-3.1, 0.004, 9.685], [-0.007, 0.004, 9.684], [-6.184, 1.809, 10.27], [-3.138, 1.809, 10.27], [-1.553, 4.451, 10.276], [-4.661, 4.484, 10.313], [-6.216, 3.596, 12.539], [-3.121, 3.585, 12.545], [-4.661, 0.913, 12.548], [-1.559, 0.882, 12.89], [-3.188, 5.313, 15.016], [-6.141, 5.32, 15.021], [-1.548, 2.768, 15.02], [-4.664, 2.657, 14.945], [-1.559, 0.87, 17.236], [0.021, 3.573, 17.327], [-3.123, 3.573, 17.326], [-4.657, 0.928, 17.333], [-4.662, 2.701, 19.628], [-3.09, 5.37, 19.573], [-1.552, 2.64, 19.568], [-6.237, 5.37, 19.571]]}, "structure_relaxed_in_r2scan": {"lattice_angstrom": [[0.0, 5.38, 0.0], [-6.212, 0.0, 0.0], [3.105, 0.006, 36.544]], "species": ["Au", "Au", "Au", "In", "In", "Au", "Au", "Au", "N", "N", "N", "N", "Al", "Al", "Al", "Al", "N", "N", "N", "N", "Al", "Al", "Al", "Al", "N", "N", "N", "N", "Al", "Al", "Al", "Al", "N", "N", "N", "N", "Al", "Al", "Al", "Al", "N", "N", "N", "N", "Al", "Al", "Al", "Al", "N", "N", "N", "N", "Al", "Al", "Al", "Al", "N", "N", "N", "N", "Al", "Al", "Al", "Al", "N", "N", "N", "N", "Al", "Al", "Al", "Al", "N", "N", "N", "N", "Al", "Al", "Al", "Al", "Au", "Au", "Au", "In", "Au", "Au", "Au", "In", "In", "Au", "Au", "Au", "In", "Au", "Au", "Au"], "cartesian_positions_angstrom": [[-1.556, 0.875, -14.654], [-6.217, 3.591, -14.59], [-3.099, 3.592, -14.589], [-4.66, 0.847, -14.608], [-1.553, 2.672, -12.355], [-3.115, 5.381, -12.369], [-4.66, 2.696, -12.38], [0.009, 5.38, -12.369], [-1.553, 2.691, -10.215], [-0.005, 0.001, -10.185], [-4.659, 2.687, -10.19], [-3.101, 0.001, -10.185], [-4.659, 4.483, -9.675], [-3.114, 1.788, -9.657], [-6.204, 1.788, -9.657], [-1.553, 4.491, -9.654], [-0.002, 1.793, -7.752], [-4.659, 4.483, -7.758], [-1.553, 4.478, -7.75], [-3.104, 1.793, -7.752], [-4.659, 2.693, -7.172], [-3.107, -0.002, -7.172], [-6.21, -0.002, -7.172], [-1.553, 2.688, -7.166], [-3.106, 5.38, -5.268], [-4.659, 2.691, -5.268], [-0.0, 0.0, -5.269], [-1.553, 2.69, -5.266], [-4.659, 4.483, -4.684], [0.001, 1.792, -4.683], [-1.553, 4.483, -4.684], [-3.106, 1.793, -4.683], [-4.659, 4.483, -2.781], [0.0, 1.793, -2.781], [-1.553, 4.483, -2.781], [-3.106, 1.793, -2.781], [-3.106, 5.38, -2.193], [-4.659, 2.69, -2.193], [0.0, 0.0, -2.193], [-1.553, 2.69, -2.193], [-3.106, 5.38, -0.294], [-4.659, 2.69, -0.294], [0.0, 0.0, -0.294], [-1.553, 2.69, -0.294], [-4.659, 4.483, 0.294], [0.0, 1.793, 0.294], [-1.553, 4.483, 0.294], [-3.106, 1.793, 0.294], [-4.659, 4.483, 2.193], [0.0, 1.793, 2.193], [-1.553, 4.483, 2.193], [-3.106, 1.793, 2.193], [-3.106, 5.38, 2.781], [-4.659, 2.69, 2.781], [0.0, 0.0, 2.781], [-1.553, 2.69, 2.781], [-3.105, 5.384, 4.684], [-4.659, 2.694, 4.686], [-0.002, 0.004, 4.684], [-1.553, 2.696, 4.685], [-4.659, 4.491, 5.262], [-0.002, 1.797, 5.263], [-1.553, 4.487, 5.269], [-3.104, 1.797, 5.263], [-4.659, 4.499, 7.164], [-0.002, 1.799, 7.167], [-3.105, 1.799, 7.167], [-1.553, 4.488, 7.181], [-4.659, 2.706, 7.726], [-1.554, 2.691, 7.751], [-3.108, 0.009, 7.758], [0.001, 0.009, 7.758], [-4.66, 2.723, 9.616], [-1.554, 2.678, 9.667], [-3.102, 0.018, 9.673], [-0.004, 0.018, 9.672], [-6.181, 1.822, 10.258], [-3.138, 1.822, 10.258], [-1.553, 4.467, 10.276], [-4.659, 4.494, 10.303], [-6.185, 3.603, 12.522], [-3.142, 3.602, 12.523], [-4.659, 0.978, 12.54], [-1.555, 0.758, 12.91], [-3.183, 5.3, 15.076], [-6.141, 5.306, 15.078], [-1.552, 2.71, 15.033], [-4.661, 2.635, 15.024], [-1.557, 0.816, 17.296], [0.026, 3.533, 17.364], [-3.134, 3.529, 17.363], [-4.66, 0.918, 17.437], [-4.66, 2.734, 19.664], [-3.05, 5.322, 19.634], [-1.553, 2.612, 19.659], [-6.274, 5.324, 19.633]]}}, {"contact_face": "(011)", "contact_strains_percent": [1.7, -1.5], "area_angstrom2": 75.2, "formula": "Al81Au37In14N81", "electron_barrier_eV": 2.5, "hole_barrier_eV": 3.11, "interface_energy_J_per_m2": 1.73, "rough_electron_barrier_at_the_opposite_face_eV": 3.24, "k_mesh": [4, 4, 1], "largest_force_eV_per_angstrom": 0.091, "relaxation_settled": true, "thickest_mixed_layer_angstrom": 0.0, "contact_atoms": 51, "contact_atoms_over_3.6_angstrom_from_the_semiconductors": 33, "structure_from_the_learned_potential": {"lattice_angstrom": [[9.318, 0.0, 0.0], [-4.659, 8.069, 0.0], [0.453, -1.25, 36.393]], "species": ["Au", "Au", "Au", "Au", "Au", "Au", "Au", "Au", "Au", "In", "Au", "In", "Au", "In", "In", "Au", "In", "In", "N", "N", "N", "N", "N", "N", "N", "N", "N", "Al", "Al", "Al", "Al", "Al", "Al", "Al", "Al", "Al", "N", "N", "N", "N", "N", "N", "N", "N", "N", "Al", "Al", "Al", "Al", "Al", "Al", "Al", "Al", "Al", "N", "N", "N", "N", "N", "N", "N", "N", "N", "Al", "Al", "Al", "Al", "Al", "Al", "Al", "Al", "Al", "N", "N", "N", "N", "N", "N", "N", "N", "N", "Al", "Al", "Al", "Al", "Al", "Al", "Al", "Al", "Al", "N", "N", "N", "N", "N", "N", "N", "N", "N", "Al", "Al", "Al", "Al", "Al", "Al", "Al", "Al", "Al", "N", "N", "N", "N", "N", "N", "N", "N", "N", "Al", "Al", "Al", "Al", "Al", "Al", "Al", "Al", "Al", "N", "N", "N", "N", "N", "N", "N", "N", "N", "Al", "Al", "Al", "Al", "Al", "Al", "Al", "Al", "Al", "N", "N", "N", "N", "N", "N", "N", "N", "N", "Al", "Al", "Al", "Al", "Al", "Al", "Al", "Al", "Al", "N", "N", "N", "N", "N", "N", "N", "N", "N", "Al", "Al", "Al", "Al", "Al", "Al", "Al", "Al", "Al", "Au", "Au", "Au", "Au", "Au", "Au", "Au", "Au", "Au", "Au", "In", "In", "Au", "In", "In", "Au", "Au", "Au", "Au", "Au", "Au", "Au", "Au", "Au", "Au", "Au", "Au", "In", "In", "In", "In", "Au", "Au"], "cartesian_positions_angstrom": [[-1.189, 8.3, -16.831], [1.762, 4.553, -14.754], [2.688, 1.916, -14.791], [-0.14, 1.522, -14.601], [0.049, 6.761, -14.868], [-1.771, 4.582, -14.806], [-2.966, 7.282, -14.805], [6.371, 1.954, -14.203], [4.647, 4.388, -14.344], [2.995, 5.447, -12.423], [1.622, 2.657, -12.402], [9.319, -0.085, -12.427], [2.992, -0.045, -12.47], [-1.157, 2.928, -12.378], [4.412, 2.45, -12.385], [0.027, 5.464, -12.459], [1.468, 7.925, -12.481], [-2.937, 5.504, -12.428], [3.108, 5.371, -10.238], [4.656, 2.678, -10.238], [-1.542, 2.691, -10.245], [1.547, 2.685, -10.192], [-3.107, 5.371, -10.253], [9.318, -0.004, -10.224], [6.211, 0.003, -10.259], [-1.549, 8.068, -10.22], [-0.002, 5.372, -10.22], [4.657, 4.474, -9.672], [1.546, 4.478, -9.669], [6.22, 1.787, -9.681], [3.094, 1.779, -9.649], [3.099, 7.172, -9.659], [0.007, 1.783, -9.643], [-3.098, 7.176, -9.658], [-0.002, 7.17, -9.68], [-1.547, 4.487, -9.647], [4.661, 4.48, -7.778], [6.216, 1.794, -7.782], [1.554, 4.483, -7.766], [3.105, 7.17, -7.769], [-0.002, 1.788, -7.755], [3.108, 1.79, -7.757], [-3.106, 7.167, -7.765], [-1.555, 4.481, -7.761], [0.003, 7.174, -7.773], [4.662, 2.688, -7.175], [3.106, 5.376, -7.173], [1.554, 2.691, -7.169], [6.211, 0.0, -7.176], [0.003, 5.382, -7.172], [9.317, -0.006, -7.167], [6.209, 5.376, -7.167], [3.109, -0.005, -7.171], [7.764, 2.687, -7.167], [0.001, -0.003, -5.271], [-1.553, 2.687, -5.273], [-3.106, 5.377, -5.273], [3.106, -0.003, -5.275], [1.554, 2.688, -5.273], [-0.001, 5.38, -5.274], [6.213, 0.0, -5.277], [4.661, 2.689, -5.277], [3.107, 5.378, -5.275], [3.106, 7.17, -4.68], [6.212, 1.792, -4.678], [4.659, 4.481, -4.679], [-3.105, 7.17, -4.678], [0.001, 1.792, -4.68], [-1.552, 4.481, -4.679], [0.0, 7.173, -4.68], [3.107, 1.791, -4.681], [1.552, 4.482, -4.68], [3.106, 7.173, -2.781], [6.212, 1.793, -2.781], [4.659, 4.483, -2.781], [-3.106, 7.173, -2.781], [0.0, 1.793, -2.781], [-1.553, 4.483, -2.781], [0.0, 7.173, -2.781], [3.106, 1.793, -2.781], [1.553, 4.483, -2.781], [0.0, 0.0, -2.193], [-1.553, 2.69, -2.193], [-3.106, 5.38, -2.193], [3.106, 0.0, -2.193], [1.553, 2.69, -2.193], [0.0, 5.38, -2.193], [6.212, 0.0, -2.193], [4.659, 2.69, -2.193], [3.106, 5.38, -2.193], [0.0, 0.0, -0.294], [-1.553, 2.69, -0.294], [-3.106, 5.38, -0.294], [3.106, 0.0, -0.294], [1.553, 2.69, -0.294], [0.0, 5.38, -0.294], [6.212, 0.0, -0.294], [4.659, 2.69, -0.294], [3.106, 5.38, -0.294], [3.106, 7.173, 0.294], [6.212, 1.793, 0.294], [4.659, 4.483, 0.294], [-3.106, 7.173, 0.294], [0.0, 1.793, 0.294], [-1.553, 4.483, 0.294], [0.0, 7.173, 0.294], [3.106, 1.793, 0.294], [1.553, 4.483, 0.294], [3.106, 7.173, 2.193], [6.212, 1.793, 2.193], [4.659, 4.483, 2.193], [-3.106, 7.173, 2.193], [0.0, 1.793, 2.193], [-1.553, 4.483, 2.193], [0.0, 7.173, 2.193], [3.106, 1.793, 2.193], [1.553, 4.483, 2.193], [0.0, 0.0, 2.781], [-1.553, 2.69, 2.781], [-3.106, 5.38, 2.781], [3.106, 0.0, 2.781], [1.553, 2.69, 2.781], [0.0, 5.38, 2.781], [6.212, 0.0, 2.781], [4.659, 2.69, 2.781], [3.106, 5.38, 2.781], [0.001, 0.001, 4.688], [-1.551, 2.688, 4.69], [-3.108, 5.38, 4.689], [3.102, 0.002, 4.69], [1.556, 2.687, 4.692], [-0.0, 5.378, 4.688], [6.212, 0.002, 4.691], [4.66, 2.691, 4.69], [3.108, 5.379, 4.688], [3.108, 7.173, 5.259], [6.212, 1.797, 5.263], [4.659, 4.482, 5.267], [-3.109, 7.173, 5.266], [0.003, 1.792, 5.266], [-1.556, 4.482, 5.258], [-0.005, 7.174, 5.254], [3.11, 1.794, 5.27], [1.555, 4.481, 5.258], [-1.56, 4.482, 7.17], [1.559, 4.481, 7.171], [-0.011, 7.172, 7.163], [4.658, 4.479, 7.185], [3.106, 7.176, 7.172], [-3.112, 7.173, 7.185], [0.008, 1.791, 7.187], [6.217, 1.802, 7.182], [3.119, 1.796, 7.194], [-0.002, 5.375, 7.71], [6.207, 5.38, 7.745], [3.107, 5.385, 7.737], [-1.543, 2.695, 7.738], [6.203, -0.0, 7.709], [1.562, 2.692, 7.746], [3.1, -0.002, 7.745], [4.654, 8.066, 7.755], [4.67, 2.694, 7.765], [-0.007, 5.361, 9.618], [6.201, 5.371, 9.676], [3.109, 5.396, 9.662], [6.172, -0.0, 9.617], [-1.522, 2.7, 9.674], [1.577, 2.694, 9.678], [3.094, -0.003, 9.678], [4.636, 8.058, 9.699], [4.699, 2.692, 9.728], [-0.009, 7.139, 10.233], [6.261, 1.772, 10.248], [-1.55, 4.5, 10.256], [3.125, 1.798, 10.275], [0.022, 1.802, 10.268], [1.551, 4.503, 10.259], [-3.114, 7.161, 10.313], [3.045, 7.19, 10.282], [4.64, 4.5, 10.297], [1.524, 6.277, 12.387], [-1.362, 6.443, 12.498], [5.195, 6.05, 12.625], [0.622, 3.62, 12.628], [7.148, 3.748, 12.747], [3.443, 3.898, 12.66], [7.026, 0.92, 12.573], [0.547, 0.773, 12.623], [3.308, 1.152, 12.75], [0.315, 7.61, 14.582], [5.29, 2.418, 14.408], [3.176, 6.078, 14.69], [0.596, 4.98, 15.566], [-2.03, 5.771, 15.288], [0.359, 2.144, 15.143], [2.591, 0.548, 15.568], [5.296, 4.328, 16.556], [7.357, 0.724, 15.484], [-1.482, 3.256, 16.904], [-4.28, 7.154, 16.496], [2.845, 3.337, 15.67], [0.91, 7.455, 17.325], [2.893, 5.501, 17.663], [4.436, 1.863, 17.581], [0.513, 2.22, 19.824], [-1.123, 0.774, 18.156], [-2.495, 4.815, 19.018], [0.392, 4.602, 18.523], [2.074, 0.547, 18.353], [6.74, -0.882, 19.957], [4.004, 3.844, 19.559], [6.294, 2.072, 19.697], [4.785, 6.636, 19.608]]}, "structure_relaxed_in_r2scan": {"lattice_angstrom": [[9.318, 0.0, 0.0], [-4.659, 8.069, 0.0], [0.375, -1.192, 36.306]], "species": ["Au", "Au", "Au", "Au", "Au", "Au", "Au", "Au", "Au", "In", "Au", "In", "Au", "In", "In", "Au", "In", "In", "N", "N", "N", "N", "N", "N", "N", "N", "N", "Al", "Al", "Al", "Al", "Al", "Al", "Al", "Al", "Al", "N", "N", "N", "N", "N", "N", "N", "N", "N", "Al", "Al", "Al", "Al", "Al", "Al", "Al", "Al", "Al", "N", "N", "N", "N", "N", "N", "N", "N", "N", "Al", "Al", "Al", "Al", "Al", "Al", "Al", "Al", "Al", "N", "N", "N", "N", "N", "N", "N", "N", "N", "Al", "Al", "Al", "Al", "Al", "Al", "Al", "Al", "Al", "N", "N", "N", "N", "N", "N", "N", "N", "N", "Al", "Al", "Al", "Al", "Al", "Al", "Al", "Al", "Al", "N", "N", "N", "N", "N", "N", "N", "N", "N", "Al", "Al", "Al", "Al", "Al", "Al", "Al", "Al", "Al", "N", "N", "N", "N", "N", "N", "N", "N", "N", "Al", "Al", "Al", "Al", "Al", "Al", "Al", "Al", "Al", "N", "N", "N", "N", "N", "N", "N", "N", "N", "Al", "Al", "Al", "Al", "Al", "Al", "Al", "Al", "Al", "N", "N", "N", "N", "N", "N", "N", "N", "N", "Al", "Al", "Al", "Al", "Al", "Al", "Al", "Al", "Al", "Au", "Au", "Au", "Au", "Au", "Au", "Au", "Au", "Au", "Au", "In", "In", "Au", "In", "In", "Au", "Au", "Au", "Au", "Au", "Au", "Au", "Au", "Au", "Au", "Au", "Au", "In", "In", "In", "In", "Au", "Au"], "cartesian_positions_angstrom": [[-1.068, 8.439, -16.878], [1.644, 4.557, -14.731], [2.75, 1.991, -14.8], [-0.082, 1.518, -14.586], [0.064, 6.858, -14.858], [-1.727, 4.649, -14.742], [-2.854, 7.37, -14.776], [6.435, 1.994, -14.163], [4.643, 4.321, -14.276], [2.977, 5.447, -12.432], [1.604, 2.636, -12.386], [9.281, -0.106, -12.432], [2.979, -0.065, -12.408], [-1.13, 2.957, -12.357], [4.392, 2.385, -12.375], [0.047, 5.47, -12.442], [1.47, 7.928, -12.472], [-2.982, 5.495, -12.42], [3.099, 5.37, -10.236], [4.651, 2.678, -10.237], [-1.54, 2.696, -10.229], [1.548, 2.686, -10.171], [-3.111, 5.37, -10.236], [9.31, -0.006, -10.216], [6.209, 0.006, -10.241], [-1.558, 8.072, -10.181], [-0.007, 5.384, -10.199], [4.65, 4.474, -9.678], [1.541, 4.48, -9.669], [6.219, 1.791, -9.682], [3.092, 1.785, -9.64], [3.094, 7.17, -9.66], [0.005, 1.782, -9.644], [-3.108, 7.174, -9.656], [-0.004, 7.176, -9.673], [-1.55, 4.492, -9.647], [4.657, 4.478, -7.771], [6.214, 1.795, -7.772], [1.55, 4.482, -7.755], [3.101, 7.168, -7.759], [-0.004, 1.787, -7.745], [3.107, 1.792, -7.741], [-3.111, 7.165, -7.752], [-1.557, 4.482, -7.75], [0.0, 7.173, -7.757], [4.661, 2.688, -7.172], [3.102, 5.374, -7.174], [1.551, 2.69, -7.168], [6.209, 0.001, -7.176], [0.001, 5.382, -7.172], [9.313, -0.006, -7.167], [6.206, 5.375, -7.168], [3.105, -0.006, -7.17], [7.762, 2.688, -7.168], [-0.002, -0.003, -5.267], [-1.555, 2.689, -5.268], [-3.109, 5.377, -5.268], [3.104, -0.002, -5.268], [1.551, 2.689, -5.266], [-0.001, 5.379, -5.268], [6.211, 0.001, -5.272], [4.66, 2.689, -5.27], [3.106, 5.378, -5.271], [3.104, 7.171, -4.683], [6.211, 1.792, -4.681], [4.657, 4.481, -4.681], [-3.107, 7.171, -4.682], [-0.001, 1.792, -4.682], [-1.554, 4.482, -4.682], [-0.001, 7.172, -4.683], [3.105, 1.792, -4.684], [1.552, 4.482, -4.683], [3.106, 7.173, -2.781], [6.212, 1.793, -2.781], [4.659, 4.483, -2.781], [-3.106, 7.173, -2.781], [0.0, 1.793, -2.781], [-1.553, 4.483, -2.781], [0.0, 7.173, -2.781], [3.106, 1.793, -2.781], [1.553, 4.483, -2.781], [0.0, 0.0, -2.193], [-1.553, 2.69, -2.193], [-3.106, 5.38, -2.193], [3.106, 0.0, -2.193], [1.553, 2.69, -2.193], [0.0, 5.38, -2.193], [6.212, 0.0, -2.193], [4.659, 2.69, -2.193], [3.106, 5.38, -2.193], [0.0, 0.0, -0.294], [-1.553, 2.69, -0.294], [-3.106, 5.38, -0.294], [3.106, 0.0, -0.294], [1.553, 2.69, -0.294], [0.0, 5.38, -0.294], [6.212, 0.0, -0.294], [4.659, 2.69, -0.294], [3.106, 5.38, -0.294], [3.106, 7.173, 0.294], [6.212, 1.793, 0.294], [4.659, 4.483, 0.294], [-3.106, 7.173, 0.294], [0.0, 1.793, 0.294], [-1.553, 4.483, 0.294], [0.0, 7.173, 0.294], [3.106, 1.793, 0.294], [1.553, 4.483, 0.294], [3.106, 7.173, 2.193], [6.212, 1.793, 2.193], [4.659, 4.483, 2.193], [-3.106, 7.173, 2.193], [0.0, 1.793, 2.193], [-1.553, 4.483, 2.193], [0.0, 7.173, 2.193], [3.106, 1.793, 2.193], [1.553, 4.483, 2.193], [0.0, 0.0, 2.781], [-1.553, 2.69, 2.781], [-3.106, 5.38, 2.781], [3.106, 0.0, 2.781], [1.553, 2.69, 2.781], [0.0, 5.38, 2.781], [6.212, 0.0, 2.781], [4.659, 2.69, 2.781], [3.106, 5.38, 2.781], [-0.004, 0.002, 4.685], [-1.553, 2.69, 4.685], [-3.113, 5.382, 4.686], [3.098, 0.004, 4.686], [1.554, 2.689, 4.688], [-0.004, 5.378, 4.684], [6.205, 0.003, 4.687], [4.656, 2.692, 4.685], [3.102, 5.379, 4.684], [3.102, 7.172, 5.261], [6.208, 1.8, 5.266], [4.653, 4.483, 5.274], [-3.112, 7.174, 5.271], [0.001, 1.795, 5.27], [-1.561, 4.485, 5.263], [-0.011, 7.173, 5.26], [3.107, 1.796, 5.277], [1.551, 4.482, 5.268], [-1.57, 4.486, 7.165], [1.547, 4.482, 7.173], [-0.023, 7.171, 7.16], [4.646, 4.482, 7.184], [3.094, 7.172, 7.16], [-3.119, 7.175, 7.179], [0.004, 1.796, 7.18], [6.211, 1.807, 7.172], [3.113, 1.799, 7.191], [-0.013, 5.376, 7.733], [6.197, 5.381, 7.76], [3.094, 5.386, 7.762], [-1.548, 2.699, 7.748], [6.193, 0.002, 7.714], [1.558, 2.694, 7.769], [3.091, 0.002, 7.762], [4.64, 8.066, 7.754], [4.665, 2.696, 7.786], [-0.026, 5.362, 9.631], [6.19, 5.375, 9.672], [3.086, 5.392, 9.669], [6.158, 0.007, 9.593], [-1.525, 2.709, 9.662], [1.574, 2.693, 9.687], [3.079, 0.004, 9.678], [4.615, 8.062, 9.66], [4.695, 2.697, 9.724], [-0.02, 7.149, 10.23], [6.263, 1.769, 10.25], [-1.569, 4.504, 10.262], [3.125, 1.799, 10.31], [0.01, 1.788, 10.254], [1.532, 4.504, 10.287], [-3.142, 7.172, 10.305], [3.032, 7.198, 10.298], [4.63, 4.512, 10.308], [1.476, 6.426, 12.351], [-1.468, 6.458, 12.538], [5.001, 6.288, 12.536], [0.851, 3.736, 12.709], [7.317, 3.752, 12.755], [3.717, 3.861, 12.695], [7.105, 0.982, 12.524], [0.681, 0.926, 12.594], [3.47, 1.142, 12.765], [0.259, 7.541, 14.594], [5.453, 2.425, 14.472], [3.062, 5.978, 14.631], [0.669, 4.881, 15.657], [-1.986, 5.642, 15.28], [0.425, 2.114, 15.134], [2.661, 0.544, 15.706], [5.453, 4.197, 16.717], [7.414, 0.663, 15.387], [-1.303, 3.19, 17.014], [-4.248, 7.102, 16.113], [3.01, 3.306, 15.733], [1.013, 7.386, 17.241], [3.062, 5.513, 17.632], [4.368, 1.705, 17.737], [0.344, 2.267, 19.702], [-1.118, 0.614, 18.065], [-2.379, 4.842, 19.051], [0.485, 4.738, 18.565], [1.815, 0.402, 18.38], [6.792, -0.858, 19.966], [3.91, 3.732, 19.559], [6.345, 2.108, 19.661], [4.753, 6.462, 19.71]]}}], "notes_on_the_results": {"notes": ["the search could add or remove atoms at the chemical potentials given, as if from a reservoir, and the interface energy includes what that gained; had the two crystals been their only source, with pure elements left over, the same cells would give 1.72 J/m², or less if those elements reacted in turn", "in cell 3 the thin contact has sheared, changed its structure or lost its order, as most atoms in its middle have left its crystal's sites, and the interface energy includes what that gained"]}, "run_times": ["structure search with the learned potential PET-MAD, 3 runs (96 to 213 atoms): 332 to 708 s each on 16 vCPUs (AMD EPYC, Intel Xeon).", "r²SCAN relaxation in our DFT code, 3 runs (96 to 213 atoms): 122 to 486 s each on 16 vCPUs (AMD EPYC, Intel Xeon).", "r²SCAN single point in our DFT code (157 atoms): 1,140 s on 16 vCPUs (AMD EPYC).", "r²SCAN single point in our DFT code, 2 runs (96 to 213 atoms): 64 to 253 s each on 16 vCPUs (AMD EPYC)."]}